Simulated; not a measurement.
{"formula": "CaAl4O7", "space_group": "C2/c", "property": "quasiparticle band gap", "method": {"name": "G₀W₀ from r²SCAN, without phonons or spin–orbit coupling", "program": "dft", "known_error": "In our tests on 11 crystals to which it gave over 7 eV, G₀W₀ from r²SCAN missed the measured band gap by 0.45 eV on average and by up to 0.9, and was too wide in all five oxides and too narrow in three of four fluorides."}, "notes": ["Excitons absorb light below this gap: by some tens of meV in a covalent semiconductor, by up to several tenths of an eV in an oxide, and by 1 to 4 eV where molecular ions or separate groups, such as NO₂⁻ or VO₄³⁻, hold them.", "The DFT code gives the quasiparticle levels, and our own scripts extrapolate them in plane waves and k-points and interpolate them onto a denser mesh of k-points.", "Coordinates of k are in the reciprocal axes of the conventional cell."], "caution": "Some of these results are doubtful; see the notes after them.", "structure": {"cell": {"a": 12.855, "b": 8.876, "c": 5.449, "beta": 106.51}, "sites": [["Ca", "4e", 0, 0.1937, 0.25], ["Al", "8f", 0.1204, 0.4405, 0.7442], ["Al", "8f", 0.1632, 0.0861, 0.8038], ["O", "4e", 0, 0.4681, 0.25], ["O", "8f", 0.1152, 0.0532, 0.0689], ["O", "8f", 0.1185, 0.2549, 0.6489], ["O", "8f", 0.1929, 0.4436, 0.0808]], "relaxed_in": "r²SCAN", "starting_structure": "a measured one from the Crystallography Open Database"}, "values": {"band_gap_eV": 7.25, "gap_type": "direct, or nearly so", "valence_top_at": "Γ", "conduction_bottom_at": "Γ", "least_direct_gap_eV": 7.25, "numerical_error_eV": 0.1, "quasiparticle_weight_at_valence_top": 0.8, "quasiparticle_weight_at_conduction_bottom": 0.87, "gap_between_the_same_states_in_r²SCAN_eV": 4.77, "gap_between_the_same_states_with_bare_exchange_eV": 14.1}, "ground_state": {"method": "r²SCAN", "program": "dft", "energy_above_hull_meV_per_atom": 3, "band_gap_eV": 4.77, "magnetic_order": "none"}, "notes_on_the_results": {"notes": ["Other k-points, in another valley or along a flat band, lie so near an edge in energy that whether the gap is direct is too close to tell. Taken at face value, the valence band is 0.03 eV lower at the zone-boundary point k = (0.5, 0.5, 0) than at Γ.", "On 24 k-points, with the screening and the empty bands cut off at 100 eV, G₀W₀'s gap is an unconverged 6.63 eV. Extrapolating the mesh, from 12 and 24 points, changes that by −0.02 eV. Extrapolating the basis, by runs with harder PAW files and cutoffs of up to 260 eV on a coarser mesh, and by a remainder that is fitted to higher cutoffs in small cells, changes it by +0.64 eV. The numerical error is about ±0.10 eV, mostly from the basis."]}, "run_times": {"this_property": ["G₀W₀@r²SCAN quasiparticle energies with their ground state, 4 runs (24 atoms): from 13 s (2 k-points, 741 bands, 100 eV screening cutoff) to 55 s (2 k-points, 1,530 bands, 165 eV screening cutoff) on 4 vCPUs (AMD EPYC), summing to 2.3 min.", "G₀W₀@r²SCAN quasiparticle energies with their ground state, 2 runs (24 atoms): 23 s (24 k-points, 741 bands, 100 eV screening cutoff) and 47 s (2 k-points, 2,933 bands, 260 eV screening cutoff) on 16 vCPUs (AMD EPYC).", "r²SCAN single point with band energies (24 atoms, 36 k-points, bands at 9 k-points): 8 s on 4 vCPUs (AMD EPYC).", "Together these used 28 vCPU-minutes."]}}